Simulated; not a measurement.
{"formula": "Ba3Sc2O5F2", "space_group": "I4/mmm", "property": "large polarons", "method": {"name": "r²SCAN, by Fröhlich's model and Feynman's solution of it, from the band masses, the Born charges and the vibrations at Γ", "program": "dft", "known_error": "In our tests on six simple semiconductors and halides, the electrons' coupling lay within 20% of the value that follows from measurements in five (listed by Devreese, arXiv:cond-mat/0004497) and was half of it in CuCl (whose measured phonon we took from memory), and holes, edges of d or f bands and compounds of Pb, Bi or Po weren't tested."}, "notes": ["Masses are in electron masses, at the polar phonons' energy from each band edge, and α is the Fröhlich coupling. The model leaves out short-range forces, which can trap a carrier whatever its α.", "Here k is in the reciprocal vectors of the cell that is given.", "The remaining notes are on the crystal's structure and ground state.", "The gap in r²SCAN is typically 20 to 30% too narrow, by our tests."], "structure": {"cell": {"a": 4.154, "c": 22.146}, "sites": [["Ba", "2a", 0, 0, 0], ["Ba", "4e", 0, 0, 0.1755], ["Sc", "4e", 0, 0, 0.4097], ["O", "2b", 0, 0, 0.5], ["O", "8g", 0, 0.5, 0.1014], ["F", "4e", 0, 0, 0.2998]], "relaxed_in": "r²SCAN", "starting_structure": "a calculated one, made by putting other elements into a structure from the Materials Project or the Crystallography Open Database and relaxing it with the learned potential PET-OMat"}, "values": {"electron_frohlich_coupling": 2.81, "electron_polaron_binding_meV": 163, "electron_polaron_mass_m_e": 1.3, "hole_frohlich_coupling": 6.1, "hole_polaron_binding_meV": null, "hole_polaron_mass_m_e": null, "mean_longitudinal_polar_phonon_meV": 56}, "ground_state": {"method": "r²SCAN", "program": "dft", "energy_above_hull_meV_per_atom": 0, "magnetic_order": "none"}, "notes_on_the_results": {"notes": ["ε∞ is 3.63 and ε₀ is 18.7, and 1/ε∞ − 1/ε₀, as a mean over directions, is 0.221. The longitudinal polar modes that screen most lie between 23 and 88 meV. One mean stands for them only roughly.", "Electrons, at the zone-boundary point k = (0, 0, 1): the conductivity mass is 0.70, and α uses ⟨√m⟩² = 0.63. Summed over the polar modes, α is 2.81, and with a mean phonon of 56 meV the length √(ħ/2mω) is 10.4 Å. The polaron is bound by 163 meV, and its mass is 1.3. Another valley at Γ, 0.08 eV further from the gap, is left out.", "Holes, at the zone-boundary point k = (0.5, 0.5, 0): the conductivity mass is 2.0, and α uses ⟨√m⟩² = 2.9, over 2 bands. Summed over the polar modes, α is 6.10, and with a mean phonon of 55 meV the length √(ħ/2mω) is 4.9 Å. The polaron is bound by 374 meV, and its mass is 51. With the band's anisotropy, the coupling adds to the polaron's mass, to first order, as α = 8.61 would in a round band. The bands' mixing, which is left out, would make the polaron heavier. By direction and band, the masses run from about 1.2 to 180 or more, so one mass stands for them only roughly. The polaron's binding and mass count as no value, since so strongly coupled a carrier may well trap itself and hop, which a large polaron's model doesn't describe.", "Each band within 0.12 eV of an edge is calculated out to 0.4 Å⁻¹ from it, and interpolated smoothly between the calculated directions. The conductivity mass is from the carriers' mean squared speed in those bands, by Boltzmann's weights. Their kT is set to two fifths of the phonons' energy, so that a parabolic band's current would be carried at that energy.", "For the coupling and the range of masses, a band is taken as a parabola in each direction, which understates α and the polaron's mass where it flattens further out. Where it doesn't reach the phonons' energy, the parabola is fitted where it comes nearest to that, and is rough. In the coupling, a split-off band counts by its Boltzmann factor at 300 K, or is left out if it's over 0.04 eV away and flat in some direction. A polaron's mass is the conductivity mass times the factor that Feynman's whole solution gives for the ellipsoid that best fits its band."]}, "run_times": {"this_property": ["r²SCAN DFPT Γ-point phonons, permittivity and Born charges with their ground state (12 atoms, 49 k-points, further k-points of its own for the field's response): 16 s on 16 vCPUs (AMD EPYC).", "r²SCAN single point with band energies, 5 runs (12 atoms, 49 k-points): from 7 s (bands at 3 k-points) to 13 s (bands at 42 k-points) on 4 vCPUs (AMD EPYC), summing to 47 s.", "Together these used 7.4 vCPU-minutes."]}}